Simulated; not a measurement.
{"formula": "K2NiSnO4", "space_group": "C2", "property": "effective masses", "method": {"name": "r²SCAN+U without spin–orbit coupling or phonons, as the bare bands' conductivity masses, averaged over each edge's carriers at 300 K", "program": "The DFT code and BoltzTraP2 26.3.1", "known_error": "We have no test on magnets, whose masses depend strongly on the functional and the U."}, "notes": ["A carrier's mass is the harmonic mean over directions.", "The distance to the next band is the least at one k-point, among the states within 0.1 eV of the edge.", "A density-of-states mass is that of one band with both spins which would hold as many carriers.", "The moments are held in their order, which a real crystal may have lost at 300 K. Another order, even of nearly the same energy, can halve or double a heavy mass.", "These masses can depend strongly on the U, and with the same U two codes differed by a quarter in one of our tests. Real carriers in such a crystal may hop as small polarons, which are left out.", "The remaining notes are on the crystal's structure and ground state.", "In our tests on oxides of divalent Mn or Ni, the gap in r²SCAN with a U was mostly too narrow, by up to 1.8 eV.", "r²SCAN+U can choose the wrong magnetic order, or give one to a crystal that really has none."], "values": {"electron_mass_mₑ": 0.42, "electron_masses_by_direction_mₑ": {"along b": 0.39, "normal to the ab plane": 0.4, "along a": 0.46}, "electron_density_of_states_mass_mₑ": 0.27, "effective_density_of_conduction_states_at_300_K_per_cm3": 3.5e+18, "conduction_bottom_at": "Γ", "distance_to_the_next_conduction_band_of_its_spin_eV": 1.14, "distance_to_the_conduction_bottom_of_the_other_spin_eV": 0.06, "hole_mass_mₑ": 2.8, "hole_masses_by_direction_mₑ": {"at 2° from the normal to the ab plane": 1.3, "at 2° from a": 5.7, "along b": 7.7}, "hole_density_of_states_mass_mₑ": 2.3, "effective_density_of_valence_states_at_300_K_per_cm3": 8.7e+19, "valence_top_at": "Γ", "distance_to_the_next_valence_band_of_its_spin_eV": 0.36, "distance_to_the_valence_top_of_the_other_spin_eV": 0.06}, "structure": {"cell": {"a": 7.994, "b": 7.349, "c": 5.916, "beta": 132.32}, "sites": [["K", "2a", 0, 0, 0], ["K", "2b", 0, 0.7385, 0.5], ["Ni", "2a", 0, 0.4829, 0], ["Sn", "2b", 0, 0.2228, 0.5], ["O", "4c", 0.1479, 0.3458, 0.8899], ["O", "4c", 0.2385, 0.0677, 0.5853]], "relaxed_in": "r²SCAN+U (U = 2.4 eV on Ni)", "starting_structure": "a calculated one from the Alexandria database"}, "ground_state": {"method": "r²SCAN+U", "program": "dft", "energy_above_hull_meV_per_atom": 95, "magnetic_order": "ferromagnetic"}, "run_times": {"this_property": ["r²SCAN+U single point with band energies, 5 runs (8 atoms, 384 k-points, spin-polarised): from 23 s (bands at 129 k-points) to 52 s (bands at 320 k-points) on 16 vCPUs (Intel Xeon), summing to 2.9 min.", "BoltzTraP2, band interpolation and Boltzmann transport (8 atoms, 6 bands, 596 irreducible k-points): 9 s on 4 vCPUs (AMD EPYC).", "Together these used 46 vCPU-minutes."]}}